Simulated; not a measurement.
{"material": "amorphous Ga₀.₇Ti₀.₃O₁.₆₅ on Ge", "family": "amorphous insulators on silicon, germanium and other cubic channels", "design": {"channel": "Ge", "host": "Ga", "guest": "Ti", "share": 0.3, "nitrogen": 0}, "what": "one periodic stack of amorphous Ga₀.₇Ti₀.₃O₁.₆₅ and Ge(001), with two interfaces", "formula": "Ga38Ti16Ge88O105", "method": "A stack is periodic, with two abrupt interfaces on Ge(001), and has no native oxide, interlayer, hydrogen or fixed charge. The insulator has just enough extra anions to take the electrons of the faces' cut bonds. The insulator was melted and quenched between the faces by the learned potential PET-MAD, with every mass set to 25 u, under restraints that keep the channel whole, its back bonds free of anions, the anions apart and the film unpolarised. Then r²SCAN relaxed it for up to about eight steps at one k-point, with the channel's inner planes held, and lined up the two sides by the potentials at their atoms. The insulator's edges are medians over 6 cells of the glass alone, which PET-MAD quenched and r²SCAN relaxed. They are from PBE0 with 1/ε∞ of exact exchange, in one snapshot of PET-MAD's zero-point and 300 K vibrations. The channel's edges are HSE06's at r²SCAN's lattice, with the valence edge raised as spin–orbit coupling raises r²SCAN's. The code is our DFT code, but for the channel's lattice and spin–orbit shift and the glass's ε∞, which are VASP's.", "check_against_measurements": {"summary": "This method failed its check, against internal photoemission from one group on 12 channels and photoemission from seven groups on silicon. Between channels, a change in the insulator's conduction edge over the channel's valence edge was 0.68 eV off (root mean square), where 0.5 was allowed and predicting no change gives 0.70. A change of insulator was 0.69 eV off for electrons, against 0.64, and 0.87 for holes, against 0.92. Without silica, both were about twice as far off as predicting no change. Against internal photoemission, the conduction edges of insulators other than silica lay 0.5 eV too low on silicon, on average, and 0.5 eV too high on germanium. Barriers for holes were 0.7 eV too high on average, and Al₂O₃'s and HfO₂'s on silicon 0.9 to 2.3 eV too high. Nine of the alloy channels weren't compared, SiGe among them. The channel's gap, which the barrier for electrons subtracts, is unchecked, as are the density, the permittivity and the bonds.", "properties": {}}, "caveats": ["The potential feels no long-range field, and it sets where the ions near the interface end up, and so the interface's dipole. Melting eight pairs again in r²SCAN moved their mean barriers by up to 0.7 eV, and the standard errors leave that out.", "A stack has a gap if r²SCAN gives it over 0.3 eV at its one k-point. The others are averaged in, and the mean is unsound if they are the majority.", "By our own rule, a cell is partly crystallised if its cations' strongest Bragg peak is over half a perfect crystal's. Glassy ones have 0.15 to 0.4 of it, and some lie between.", "The hybrid's gaps of these glasses can miss those of real films by about 2 eV either way. Silica's is 9.9 eV against a measured 8.9 (Afanas'ev and Stesmans, 2000)."], "this_stack": {"electron_barrier_ev": 0.31, "hole_barrier_ev": 4.301, "r2scan_gap_at_one_k_point_ev": 0.344}, "mean_of_all_stacks": {"electron_barrier_ev": 1.002, "hole_barrier_ev": 3.605, "percent_with_a_gap": 100.0}, "partly_crystallised": false, "strongest_bragg_peak_of_the_cations": 0.223, "mean_atom_of_the_channel_faces": {"bonds_to_insulator_anions": 2.125, "bonds_to_insulator_cations": 0.0, "bonds_along_the_face": 0.0, "share_with_under_four_bonds": 0.0}, "largest_force_left_ev_angstrom": 0.134, "quench_ps": 14.1, "structure_from_learned_potential": {"lattice_angstrom": [[11.361, 0.0, 0.0], [0.0, 11.361, 0.0], [0.0, 0.0, 32.513]], "sites_fractional": [["Ge", 0.9979, 0.0308, 0.4612], ["Ge", 0.2157, 0.2217, 0.4397], ["Ge", 0.9712, 0.4774, 0.4374], ["Ge", 0.2463, 0.7807, 0.4306], ["Ge", 0.4734, 0.9896, 0.4337], ["Ge", 0.7686, 0.2654, 0.4398], ["Ge", 0.5021, 0.5567, 0.4445], ["Ge", 0.7452, 0.7338, 0.4387], ["Ge", 0.1163, 0.3685, 0.3951], ["Ge", 0.3615, 0.1261, 0.3919], ["Ge", 0.1004, 0.9, 0.3927], ["Ge", 0.3652, 0.6328, 0.3918], ["Ge", 0.6113, 0.382, 0.4024], ["Ge", 0.8805, 0.1198, 0.3983], ["Ge", 0.6266, 0.8755, 0.3965], ["Ge", 0.8746, 0.623, 0.3924], ["Ge", 0.9988, 0.2453, 0.3503], ["Ge", 0.2459, 0.9971, 0.3478], ["Ge", 0.0015, 0.7501, 0.3502], ["Ge", 0.2459, 0.4951, 0.3513], ["Ge", 0.4987, 0.253, 0.3531], ["Ge", 0.7515, 0.9982, 0.3525], ["Ge", 0.5018, 0.7528, 0.35], ["Ge", 0.7423, 0.4964, 0.3522], ["Ge", 0.125, 0.125, 0.3057], ["Ge", 0.375, 0.375, 0.3057], ["Ge", 0.125, 0.625, 0.3057], ["Ge", 0.375, 0.875, 0.3057], ["Ge", 0.625, 0.125, 0.3057], ["Ge", 0.875, 0.375, 0.3057], ["Ge", 0.625, 0.625, 0.3057], ["Ge", 0.875, 0.875, 0.3057], ["Ge", 0.0, 0.0, 0.2621], ["Ge", 0.25, 0.25, 0.2621], ["Ge", 0.0, 0.5, 0.2621], ["Ge", 0.25, 0.75, 0.2621], ["Ge", 0.5, 0.0, 0.2621], ["Ge", 0.75, 0.25, 0.2621], ["Ge", 0.5, 0.5, 0.2621], ["Ge", 0.75, 0.75, 0.2621], ["Ge", 0.125, 0.375, 0.2184], ["Ge", 0.375, 0.125, 0.2184], ["Ge", 0.125, 0.875, 0.2184], ["Ge", 0.375, 0.625, 0.2184], ["Ge", 0.625, 0.375, 0.2184], ["Ge", 0.875, 0.125, 0.2184], ["Ge", 0.625, 0.875, 0.2184], ["Ge", 0.875, 0.625, 0.2184], ["Ge", 0.0, 0.25, 0.1747], ["Ge", 0.25, 0.0, 0.1747], ["Ge", 0.0, 0.75, 0.1747], ["Ge", 0.25, 0.5, 0.1747], ["Ge", 0.5, 0.25, 0.1747], ["Ge", 0.75, 0.0, 0.1747], ["Ge", 0.5, 0.75, 0.1747], ["Ge", 0.75, 0.5, 0.1747], ["Ge", 0.125, 0.125, 0.131], ["Ge", 0.375, 0.375, 0.131], ["Ge", 0.125, 0.625, 0.131], ["Ge", 0.375, 0.875, 0.131], ["Ge", 0.625, 0.125, 0.131], ["Ge", 0.875, 0.375, 0.131], ["Ge", 0.625, 0.625, 0.131], ["Ge", 0.875, 0.875, 0.131], ["Ge", 0.0029, 0.9985, 0.0848], ["Ge", 0.2574, 0.2456, 0.0879], ["Ge", 0.0023, 0.496, 0.0873], ["Ge", 0.2533, 0.7501, 0.0861], ["Ge", 0.5003, 0.001, 0.0862], ["Ge", 0.7557, 0.2486, 0.0859], ["Ge", 0.499, 0.4974, 0.0858], ["Ge", 0.7558, 0.7483, 0.0889], ["Ge", 0.1328, 0.3712, 0.0458], ["Ge", 0.4, 0.1474, 0.0426], ["Ge", 0.1417, 0.8827, 0.0413], ["Ge", 0.3757, 0.6227, 0.0411], ["Ge", 0.6265, 0.3715, 0.0428], ["Ge", 0.8864, 0.1314, 0.0397], ["Ge", 0.639, 0.8763, 0.0458], ["Ge", 0.8881, 0.6349, 0.0461], ["Ge", 0.0477, 0.2287, 0.9967], ["Ge", 0.2664, 0.0269, 0.0015], ["Ge", 0.0342, 0.7344, 0.0007], ["Ge", 0.2305, 0.5107, 0.9992], ["Ge", 0.5609, 0.2369, 0.9859], ["Ge", 0.7421, 0.0174, 0.0002], ["Ge", 0.5282, 0.7365, 0.0036], ["Ge", 0.7474, 0.5194, 0.0076], ["O", 0.2694, 0.4751, 0.6362], ["O", 0.5084, 0.1083, 0.5672], ["O", 0.1191, 0.9135, 0.5576], ["O", 0.9633, 0.8488, 0.6243], ["Ti", 0.8752, 0.8551, 0.7356], ["Ga", 0.0273, 0.5423, 0.535], ["O", 0.229, 0.7502, 0.4866], ["O", 0.1234, 0.3973, 0.8706], ["O", 0.9611, 0.2104, 0.6924], ["O", 0.3225, 0.89, 0.7024], ["O", 0.876, 0.368, 0.4593], ["O", 0.9202, 0.4433, 0.5616], ["Ti", 0.1744, 0.8378, 0.7236], ["Ti", 0.3504, 0.0643, 0.675], ["O", 0.9518, 0.5611, 0.8926], ["O", 0.8685, 0.723, 0.7045], ["Ga", 0.395, 0.3826, 0.8016], ["O", 0.0431, 0.1743, 0.8463], ["O", 0.6652, 0.4163, 0.8199], ["O", 0.5771, 0.3145, 0.602], ["O", 0.1851, 0.9652, 0.7694], ["O", 0.2426, 0.0875, 0.575], ["Ti", 0.7919, 0.4589, 0.7859], ["O", 0.4522, 0.2696, 0.9498], ["Ga", 0.3158, 0.4787, 0.5801], ["O", 0.8166, 0.2585, 0.8931], ["O", 0.1952, 0.0924, 0.6834], ["O", 0.7527, 0.7475, 0.9162], ["O", 0.4323, 0.6086, 0.4896], ["Ti", 0.2717, 0.9325, 0.8178], ["O", 0.2745, 0.2468, 0.894], ["O", 0.6312, 0.6193, 0.9833], ["O", 0.6714, 0.0845, 0.6378], ["O", 0.6568, 0.366, 0.6928], ["O", 0.3538, 0.2162, 0.6433], ["Ga", 0.3748, 0.1842, 0.587], ["Ga", 0.7968, 0.0979, 0.5229], ["O", 0.8759, 0.3775, 0.741], ["O", 0.5534, 0.6594, 0.8016], ["O", 0.346, 0.5331, 0.786], ["O", 0.2687, 0.4488, 0.9519], ["O", 0.5148, 0.2953, 0.7754], ["Ga", 0.6443, 0.1724, 0.5916], ["Ga", 0.5283, 0.99, 0.526], ["Ga", 0.4358, 0.2803, 0.8948], ["O", 0.5973, 0.0848, 0.9961], ["O", 0.9112, 0.7994, 0.8631], ["Ga", 0.7754, 0.0464, 0.8067], ["Ga", 0.1882, 0.5779, 0.7812], ["O", 0.1706, 0.477, 0.5518], ["O", 0.823, 0.3387, 0.6382], ["O", 0.7943, 0.0315, 0.8658], ["O", 0.9047, 0.9952, 0.7785], ["Ti", 0.0273, 0.7816, 0.8235], ["O", 0.9515, 0.0531, 0.5165], ["O", 0.0215, 0.8783, 0.4683], ["O", 0.4451, 0.4092, 0.8564], ["O", 0.1173, 0.7531, 0.6829], ["O", 0.0151, 0.09, 0.6211], ["Ga", 0.5673, 0.5215, 0.7027], ["Ga", 0.6984, 0.8086, 0.5272], ["O", 0.0315, 0.951, 0.7104], ["O", 0.7968, 0.1984, 0.569], ["Ga", 0.7671, 0.876, 0.8804], ["O", 0.1359, 0.1054, 0.4653], ["Ti", 0.0728, 0.7563, 0.6033], ["O", 0.593, 0.018, 0.9116], ["O", 0.7421, 0.8313, 0.7643], ["O", 0.9064, 0.4029, 0.8268], ["Ga", 0.0469, 0.0554, 0.7574], ["Ga", 0.5478, 0.2619, 0.7202], ["O", 0.0575, 0.3289, 0.624], ["Ga", 0.9025, 0.2466, 0.8456], ["O", 0.4441, 0.4003, 0.7048], ["O", 0.1472, 0.867, 0.8433], ["O", 0.5165, 0.7831, 0.9503], ["O", 0.381, 0.8836, 0.5434], ["O", 0.3912, 0.8161, 0.8016], ["O", 0.6452, 0.617, 0.4501], ["O", 0.6805, 0.5448, 0.743], ["O", 0.8302, 0.4701, 0.9656], ["O", 0.7057, 0.1696, 0.72], ["O", 0.3785, 0.8627, 0.4481], ["O", 0.7863, 0.2122, 0.8069], ["Ti", 0.5565, 0.6459, 0.6016], ["O", 0.542, 0.1943, 0.863], ["Ga", 0.3238, 0.3564, 0.6712], ["Ga", 0.4057, 0.7671, 0.4989], ["Ga", 0.6699, 0.3958, 0.6352], ["O", 0.641, 0.8658, 0.8452], ["O", 0.0348, 0.7012, 0.5487], ["Ga", 0.5053, 0.777, 0.8433], ["O", 0.0381, 0.3012, 0.949], ["O", 0.5554, 0.8366, 0.502], ["O", 0.0416, 0.5012, 0.6968], ["O", 0.0657, 0.2125, 0.7628], ["O", 0.3261, 0.3216, 0.5642], ["Ga", 0.6223, 0.2406, 0.815], ["Ti", 0.0884, 0.1996, 0.6614], ["O", 0.4866, 0.0674, 0.4797], ["O", 0.8021, 0.7738, 0.4872], ["O", 0.1032, 0.6348, 0.8278], ["O", 0.2398, 0.7069, 0.7527], ["Ga", 0.735, 0.12, 0.9154], ["O", 0.1288, 0.6205, 0.9834], ["Ti", 0.197, 0.2158, 0.8432], ["O", 0.2522, 0.3072, 0.4825], ["O", 0.3788, 0.979, 0.6297], ["Ga", 0.9547, 0.9744, 0.6583], ["O", 0.6887, 0.2508, 0.9519], ["O", 0.817, 0.9644, 0.6905], ["Ti", 0.0475, 0.3528, 0.7379], ["O", 0.8228, 0.6053, 0.8008], ["O", 0.484, 0.1201, 0.7027], ["Ti", 0.6657, 0.0362, 0.6881], ["O", 0.0124, 0.791, 0.768], ["O", 0.2852, 0.0793, 0.8343], ["Ti", 0.2854, 0.922, 0.5847], ["Ga", 0.4106, 0.679, 0.7687], ["Ga", 0.6212, 0.6545, 0.9254], ["O", 0.6134, 0.5476, 0.646], ["O", 0.4252, 0.9121, 0.8711], ["Ga", 0.7623, 0.3805, 0.926], ["Ga", 0.1068, 0.4708, 0.6456], ["Ga", 0.0943, 0.812, 0.5114], ["O", 0.1746, 0.3234, 0.6942], ["O", 0.0888, 0.4557, 0.7779], ["Ga", 0.5744, 0.5093, 0.856], ["O", 0.6969, 0.9767, 0.5399], ["O", 0.9764, 0.7834, 0.954], ["O", 0.3334, 0.9609, 0.9586], ["O", 0.1521, 0.119, 0.982], ["O", 0.6125, 0.0675, 0.8033], ["Ga", 0.1869, 0.3183, 0.5325], ["O", 0.4415, 0.5712, 0.5751], ["O", 0.0527, 0.2386, 0.5514], ["Ga", 0.6951, 0.6821, 0.774], ["O", 0.6604, 0.4949, 0.9051], ["O", 0.8025, 0.0089, 0.9502], ["O", 0.229, 0.7858, 0.6084], ["Ga", 0.9113, 0.7014, 0.9133], ["O", 0.0307, 0.6078, 0.6262], ["Ga", 0.1725, 0.3503, 0.9237], ["Ga", 0.9914, 0.6489, 0.6832], ["Ga", 0.4618, 0.9293, 0.9289], ["O", 0.5197, 0.6508, 0.8798], ["Ti", 0.9226, 0.3097, 0.5871], ["Ga", 0.8101, 0.2868, 0.6976], ["Ti", 0.0219, 0.4976, 0.8495], ["Ga", 0.0728, 0.0755, 0.5622], ["O", 0.0291, 0.55, 0.4801], ["O", 0.6682, 0.7109, 0.5704], ["O", 0.7272, 0.18, 0.4822], ["O", 0.4811, 0.7551, 0.6315], ["O", 0.4758, 0.6675, 0.7152], ["O", 0.5753, 0.8986, 0.6954], ["Ga", 0.5537, 0.0196, 0.8549], ["O", 0.2617, 0.3005, 0.8033], ["Ti", 0.457, 0.8076, 0.6825]]}, "structure_after_r2scan": {"lattice_angstrom": [[11.361, 0.0, 0.0], [0.0, 11.361, 0.0], [0.0, 0.0, 32.513]], "sites_fractional": [["Ge", 0.9919, 0.0304, 0.4544], ["Ge", 0.2093, 0.2218, 0.4369], ["Ge", 0.9644, 0.4761, 0.4341], ["Ge", 0.2382, 0.787, 0.4267], ["Ge", 0.4649, 0.9894, 0.4302], ["Ge", 0.7562, 0.2722, 0.4378], ["Ge", 0.4925, 0.5621, 0.4417], ["Ge", 0.7361, 0.7348, 0.4378], ["Ge", 0.1109, 0.3685, 0.3935], ["Ge", 0.3562, 0.1281, 0.3901], ["Ge", 0.0939, 0.9071, 0.39], ["Ge", 0.3568, 0.6368, 0.3899], ["Ge", 0.6017, 0.3863, 0.4013], ["Ge", 0.8674, 0.1286, 0.3969], ["Ge", 0.6224, 0.878, 0.3961], ["Ge", 0.8705, 0.628, 0.3922], ["Ge", 0.9952, 0.2431, 0.349], ["Ge", 0.2439, 0.9959, 0.3463], ["Ge", 0.0013, 0.7506, 0.3492], ["Ge", 0.2436, 0.4933, 0.3499], ["Ge", 0.4975, 0.2524, 0.3516], ["Ge", 0.7498, 0.9979, 0.3513], ["Ge", 0.5, 0.7526, 0.3492], ["Ge", 0.7406, 0.4968, 0.3518], ["Ge", 0.125, 0.125, 0.3057], ["Ge", 0.375, 0.375, 0.3057], ["Ge", 0.125, 0.625, 0.3057], ["Ge", 0.375, 0.875, 0.3057], ["Ge", 0.625, 0.125, 0.3057], ["Ge", 0.875, 0.375, 0.3057], ["Ge", 0.625, 0.625, 0.3057], ["Ge", 0.875, 0.875, 0.3057], ["Ge", 0.0, 0.0, 0.2621], ["Ge", 0.25, 0.25, 0.2621], ["Ge", 0.0, 0.5, 0.2621], ["Ge", 0.25, 0.75, 0.2621], ["Ge", 0.5, 0.0, 0.2621], ["Ge", 0.75, 0.25, 0.2621], ["Ge", 0.5, 0.5, 0.2621], ["Ge", 0.75, 0.75, 0.2621], ["Ge", 0.125, 0.375, 0.2184], ["Ge", 0.375, 0.125, 0.2184], ["Ge", 0.125, 0.875, 0.2184], ["Ge", 0.375, 0.625, 0.2184], ["Ge", 0.625, 0.375, 0.2184], ["Ge", 0.875, 0.125, 0.2184], ["Ge", 0.625, 0.875, 0.2184], ["Ge", 0.875, 0.625, 0.2184], ["Ge", 0.0, 0.25, 0.1747], ["Ge", 0.25, 0.0, 0.1747], ["Ge", 0.0, 0.75, 0.1747], ["Ge", 0.25, 0.5, 0.1747], ["Ge", 0.5, 0.25, 0.1747], ["Ge", 0.75, 0.0, 0.1747], ["Ge", 0.5, 0.75, 0.1747], ["Ge", 0.75, 0.5, 0.1747], ["Ge", 0.125, 0.125, 0.131], ["Ge", 0.375, 0.375, 0.131], ["Ge", 0.125, 0.625, 0.131], ["Ge", 0.375, 0.875, 0.131], ["Ge", 0.625, 0.125, 0.131], ["Ge", 0.875, 0.375, 0.131], ["Ge", 0.625, 0.625, 0.131], ["Ge", 0.875, 0.875, 0.131], ["Ge", 0.0018, 0.9983, 0.085], ["Ge", 0.257, 0.247, 0.0877], ["Ge", 0.0008, 0.4966, 0.088], ["Ge", 0.2525, 0.7499, 0.0866], ["Ge", 0.5002, 0.0025, 0.0864], ["Ge", 0.7547, 0.2482, 0.0854], ["Ge", 0.4988, 0.4971, 0.0858], ["Ge", 0.7548, 0.7486, 0.0895], ["Ge", 0.1292, 0.3715, 0.0459], ["Ge", 0.3966, 0.1446, 0.0418], ["Ge", 0.1387, 0.8812, 0.0417], ["Ge", 0.3724, 0.6216, 0.0408], ["Ge", 0.6257, 0.3717, 0.042], ["Ge", 0.8824, 0.1268, 0.0381], ["Ge", 0.6366, 0.8748, 0.0458], ["Ge", 0.8854, 0.6341, 0.0465], ["Ge", 0.0432, 0.2281, 0.998], ["Ge", 0.2603, 0.0257, 0.0024], ["Ge", 0.0307, 0.7332, 0.0025], ["Ge", 0.2255, 0.5113, 0.9996], ["Ge", 0.5517, 0.2335, 0.9883], ["Ge", 0.7394, 0.0091, 0.9976], ["Ge", 0.5246, 0.7373, 0.0047], ["Ge", 0.7443, 0.5217, 0.008], ["O", 0.254, 0.4764, 0.6334], ["O", 0.4996, 0.1138, 0.5641], ["O", 0.0974, 0.9091, 0.5558], ["O", 0.9387, 0.8485, 0.6242], ["Ti", 0.8621, 0.8588, 0.7361], ["Ga", 0.0172, 0.542, 0.5316], ["O", 0.2143, 0.7507, 0.4817], ["O", 0.1121, 0.3955, 0.8724], ["O", 0.947, 0.2134, 0.6891], ["O", 0.3096, 0.893, 0.7005], ["O", 0.8681, 0.3696, 0.457], ["O", 0.9087, 0.4486, 0.56], ["Ti", 0.1643, 0.8414, 0.7248], ["Ti", 0.3379, 0.067, 0.6722], ["O", 0.9404, 0.566, 0.8935], ["O", 0.8604, 0.7287, 0.7043], ["Ga", 0.3851, 0.3862, 0.802], ["O", 0.0337, 0.1767, 0.844], ["O", 0.6566, 0.4198, 0.8195], ["O", 0.5665, 0.3209, 0.6006], ["O", 0.1726, 0.9694, 0.7694], ["O", 0.2283, 0.0846, 0.5688], ["Ti", 0.7846, 0.4573, 0.7858], ["O", 0.45, 0.274, 0.9498], ["Ga", 0.3047, 0.4755, 0.5778], ["O", 0.8064, 0.2668, 0.8921], ["O", 0.1828, 0.0937, 0.681], ["O", 0.7457, 0.7496, 0.9175], ["O", 0.4296, 0.6153, 0.4881], ["Ti", 0.2658, 0.9334, 0.8165], ["O", 0.2676, 0.2484, 0.8942], ["O", 0.625, 0.6199, 0.9839], ["O", 0.6585, 0.0891, 0.6354], ["O", 0.6434, 0.3711, 0.691], ["O", 0.3379, 0.2185, 0.6403], ["Ga", 0.3588, 0.1784, 0.5843], ["Ga", 0.7965, 0.1071, 0.5196], ["O", 0.8615, 0.3781, 0.7399], ["O", 0.5493, 0.6609, 0.8042], ["O", 0.3387, 0.5375, 0.7863], ["O", 0.2605, 0.448, 0.9517], ["O", 0.5034, 0.3001, 0.7739], ["Ga", 0.6343, 0.1803, 0.5895], ["Ga", 0.5378, 0.013, 0.5201], ["Ga", 0.4287, 0.2867, 0.8955], ["O", 0.5974, 0.0801, 0.9934], ["O", 0.9078, 0.8092, 0.8666], ["Ga", 0.7647, 0.0508, 0.8071], ["Ga", 0.1815, 0.584, 0.7812], ["O", 0.1588, 0.4763, 0.5504], ["O", 0.8101, 0.3451, 0.6361], ["O", 0.7893, 0.0435, 0.8651], ["O", 0.8881, 0.005, 0.7749], ["Ti", 0.0184, 0.7817, 0.8263], ["O", 0.9478, 0.0584, 0.5132], ["O", 0.9988, 0.8776, 0.4662], ["O", 0.4359, 0.4156, 0.8562], ["O", 0.1069, 0.735, 0.6925], ["O", 0.0045, 0.0885, 0.6194], ["Ga", 0.5547, 0.5241, 0.7024], ["Ga", 0.6809, 0.8133, 0.5274], ["O", 0.0207, 0.9502, 0.7095], ["O", 0.7868, 0.2035, 0.567], ["Ga", 0.7639, 0.8925, 0.8879], ["O", 0.1302, 0.1029, 0.4617], ["Ti", 0.0479, 0.7668, 0.5982], ["O", 0.5816, 0.0322, 0.9115], ["O", 0.7283, 0.8317, 0.7636], ["O", 0.9045, 0.4046, 0.8248], ["Ga", 0.0346, 0.0591, 0.7563], ["Ga", 0.5347, 0.2659, 0.7183], ["O", 0.0462, 0.3287, 0.6211], ["Ga", 0.8923, 0.2484, 0.8451], ["O", 0.43, 0.4034, 0.7023], ["O", 0.1463, 0.8617, 0.8428], ["O", 0.5142, 0.7891, 0.9516], ["O", 0.3395, 0.8456, 0.5462], ["O", 0.3961, 0.8268, 0.8022], ["O", 0.639, 0.6137, 0.4454], ["O", 0.6682, 0.547, 0.7422], ["O", 0.8225, 0.4791, 0.9639], ["O", 0.6921, 0.1745, 0.7173], ["O", 0.3713, 0.8643, 0.4469], ["O", 0.7749, 0.2181, 0.8061], ["Ti", 0.5374, 0.6524, 0.6018], ["O", 0.5276, 0.2007, 0.8609], ["Ga", 0.3097, 0.359, 0.6686], ["Ga", 0.3896, 0.7692, 0.4978], ["Ga", 0.6575, 0.404, 0.6338], ["O", 0.6409, 0.8747, 0.8494], ["O", 0.0215, 0.7, 0.5443], ["Ga", 0.5058, 0.7856, 0.8458], ["O", 0.0288, 0.2977, 0.9495], ["O", 0.5335, 0.8516, 0.5073], ["O", 0.0108, 0.4906, 0.6896], ["O", 0.0551, 0.2158, 0.7593], ["O", 0.3126, 0.3188, 0.5623], ["Ga", 0.6109, 0.2451, 0.8138], ["Ti", 0.0758, 0.2007, 0.6588], ["O", 0.4769, 0.076, 0.4749], ["O", 0.7827, 0.7671, 0.4886], ["O", 0.09, 0.6298, 0.8272], ["O", 0.2351, 0.7231, 0.7594], ["Ga", 0.7256, 0.1289, 0.9155], ["O", 0.1215, 0.6185, 0.9835], ["Ti", 0.1886, 0.2163, 0.8442], ["O", 0.2436, 0.3052, 0.4809], ["O", 0.3634, 0.9891, 0.6255], ["Ga", 0.941, 0.9757, 0.6575], ["O", 0.6842, 0.2526, 0.9531], ["O", 0.8038, 0.9685, 0.6897], ["Ti", 0.0356, 0.3555, 0.7335], ["O", 0.8162, 0.6051, 0.7993], ["O", 0.4716, 0.1251, 0.6999], ["Ti", 0.6531, 0.0407, 0.6857], ["O", 0.994, 0.8006, 0.7721], ["O", 0.2768, 0.079, 0.8341], ["Ti", 0.2618, 0.9176, 0.5838], ["Ga", 0.4058, 0.6849, 0.7719], ["Ga", 0.6148, 0.6567, 0.9265], ["O", 0.5984, 0.5549, 0.6455], ["O", 0.4205, 0.9169, 0.8723], ["Ga", 0.7514, 0.3843, 0.9269], ["Ga", 0.0907, 0.4747, 0.6404], ["Ga", 0.0806, 0.811, 0.5068], ["O", 0.1623, 0.324, 0.6913], ["O", 0.0896, 0.4628, 0.7683], ["Ga", 0.5652, 0.5164, 0.8558], ["O", 0.6963, 0.9848, 0.536], ["O", 0.9701, 0.7858, 0.9564], ["O", 0.3264, 0.9641, 0.9584], ["O", 0.1491, 0.1213, 0.9825], ["O", 0.6025, 0.0708, 0.8031], ["Ga", 0.1745, 0.3182, 0.5297], ["O", 0.4302, 0.5688, 0.5748], ["O", 0.0387, 0.2425, 0.5496], ["Ga", 0.6875, 0.6809, 0.7739], ["O", 0.6507, 0.4981, 0.9047], ["O", 0.79, 0.9983, 0.9443], ["O", 0.1929, 0.8031, 0.6157], ["Ga", 0.9027, 0.7058, 0.9159], ["O", 0.02, 0.6175, 0.6241], ["Ga", 0.1638, 0.3476, 0.9254], ["Ga", 0.9758, 0.6462, 0.6811], ["Ga", 0.4576, 0.9349, 0.9305], ["O", 0.5122, 0.6571, 0.8811], ["Ti", 0.911, 0.3138, 0.5847], ["Ga", 0.7974, 0.292, 0.6953], ["Ti", 0.0119, 0.4986, 0.8524], ["Ga", 0.0593, 0.0767, 0.5581], ["O", 0.0297, 0.5414, 0.4772], ["O", 0.6497, 0.7217, 0.5725], ["O", 0.716, 0.1862, 0.481], ["O", 0.4535, 0.7555, 0.6326], ["O", 0.4651, 0.6711, 0.7173], ["O", 0.5604, 0.9038, 0.6927], ["Ga", 0.5441, 0.0263, 0.8553], ["O", 0.2516, 0.3035, 0.8047], ["Ti", 0.4432, 0.8073, 0.684]]}, "definitions": "The barrier for holes is the channel's valence edge less the insulator's, and that for electrons is the insulator's conduction edge less the channel's. By our own rule, the glass's valence edge passes over one filled level for every 20 anions, which in oxides usually puts it 0.2 to 0.7 eV under the highest, and with nitrogen can put it further. Its conduction edge passes over up to as many empty levels that are spread over fewer than ten atoms.", "run_times": ["r²SCAN and HSE06 on the channel's crystal in our DFT code (8 atoms): 44 s on 16 vCPUs (Intel Xeon).", "melt, quench and vibrations of the glass with PET-MAD, 6 runs (114 atoms): 1,312 to 3,942 s each on 4 vCPUs (AMD EPYC, Intel Xeon).", "r²SCAN relaxation of the glass in our DFT code, 6 runs (114 atoms): 257 to 960 s each on 16 vCPUs (AMD EPYC, Intel Xeon).", "levels of the glass in our DFT code, once with HSE06 and twice with dielectric-dependent PBE0, 6 runs (114 atoms): 387 to 901 s each on 16 vCPUs (AMD EPYC, Intel Xeon).", "melt and quench of the insulator on the channel with PET-MAD, 10 runs (247 atoms): 592 to 2,670 s each on 16 vCPUs (AMD EPYC, Intel Xeon).", "r²SCAN relaxation of the stack in our DFT code, 10 runs (247 atoms): 220 to 1,071 s each on 16 vCPUs (AMD EPYC, Intel Xeon)."]}